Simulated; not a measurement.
{"formula": "VWCr2", "space_group": "Fm-3m", "property": "magnetic moments under pressure", "method": {"name": "r²SCAN, from cells of slightly less and more volume with the shape and atoms relaxed, at 0 K", "program": "dft", "known_error": "In our tests of r²SCAN on three strongly magnetic metals, the net moment's fall with pressure was within 12% of the measured one in two of them, but three times too small in YFe₂, and in 29 crystals whose d ln m/d ln V was 1 or more, another meta-GGA found no magnetic order in half, and typically differed by a factor of two in the rest."}, "notes": ["r²SCAN can give V, Cr or Mn moments that are too large, or that the real metal lacks, and may then make it far too soft. In one test, on ten metals in which a third or more of the atoms were of those elements and had at least 1 μB, three bulk moduli were 24 to 43% below the measured ones, and the rest within 18%.", "The values leave out spin–orbit coupling.", "The remaining notes are on the crystal's structure and ground state.", "r²SCAN puts the magnetic metals Cr, Fe and Co too low in energy beside many of their compounds, so one that has been made can seem unstable, most of all where that element is among its competing phases.", "r²SCAN can give a metal moments that are too large, or that the real one lacks, and can choose the wrong order."], "structure": {"cell": {"a": 5.951}, "sites": [["V", "4a", 0, 0, 0], ["W", "4b", 0.5, 0.5, 0.5], ["Cr", "8c", 0.25, 0.25, 0.25]], "relaxed_in": "r²SCAN", "starting_structure": "a calculated one from the Alexandria database"}, "values": {"log_moment_slope_with_log_volume": 5.99, "hydrostatic_bulk_modulus_GPa": 197}, "ground_state": {"method": "r²SCAN", "program": "dft", "energy_above_hull_meV_per_atom": 91, "magnetic_order": "ferrimagnetic"}, "notes_on_the_results": {"notes": ["With 2% less and more volume (steps of 0.02 in ln V), and the shape and atoms relaxed, in the same magnetic order, the pressure changes by +4.14 and −3.74 GPa, which is a bulk modulus of 197 GPa.", "The integral of the spin density's size, which is 1.01 μB per atom, changes by −12.39% when squeezed and by +11.57% when stretched, so d ln m/d ln V is 5.99. The net moment changes by −0.044 and +0.029 μB per formula unit."]}, "run_times": {"this_property": ["r²SCAN relaxation in a fixed cell, 3 runs (4 atoms, 16×16×16 k-mesh, spin-polarised, 1 step): 9 to 13 s each on 16 vCPUs (Intel Xeon), summing to 33 s."]}}